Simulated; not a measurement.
{"formula": "Mn2HfTe4", "space_group": "C2/m", "property": "electric field gradients and quadrupole couplings", "method": {"name": "r²SCAN+rVV10", "program": "dft", "known_error": "In our tests on 74 crystals, none a known magnet or with a U, 83 quadrupole couplings lay typically 10% from the measured ones, but small ones can be far off, and in four salts with nearly degenerate d orbitals Fe's Mössbauer splittings were mostly 1.6 to 3 times too large."}, "notes": ["The gradients are for atoms at rest. Vzz is the tensor's principal value of largest size. A coupling is the size of eQVzz/h, for the isotope's tabulated quadrupole moment Q (Stone, IAEA, INDC(NDS)-0833, 2021). A site's number counts its element's sites in the structure's order.", "Spin–orbit coupling is left out, which can move the gradients at and beside Hf and Te. In our tests it moved some heavy elements' by next to nothing, and Bi's in Bi₂Se₃ by over half.", "The gradients are those of the magnetic state, whose order, uneven filling of the orbitals or slight distortion can give a site a gradient or an asymmetry that the structure's symmetry forbids. Where it makes a site's atoms differ, the largest is given. An NQR line leaves out the hyperfine field of that order, which would split it.", "The remaining notes are on the crystal's structure and ground state.", "r²SCAN+rVV10 can choose the wrong magnetic order, or give one to a crystal that really has none."], "caution": "Some of these results are doubtful; see the notes after them.", "values": {"sites": {"Mn": {"Vzz_1e21_V_per_m2": -1.7, "asymmetry": 0.67, "Vzz_axis": "at 57° to its shortest bond (to Te)", "isotope": "55Mn", "quadrupole_coupling_size_MHz": 13.6, "highest_NQR_line_MHz": 3.79}, "Hf": {"Vzz_1e21_V_per_m2": 8.42, "asymmetry": 0.7, "isotope": "177Hf", "quadrupole_coupling_size_MHz": 686, "highest_NQR_line_MHz": 139}, "Te1": {"Vzz_1e21_V_per_m2": -6.04, "asymmetry": 0.48}, "Te2": {"Vzz_1e21_V_per_m2": -6.26, "asymmetry": 0.8}}}, "structure": {"cell": {"a": 14.622, "b": 4.045, "c": 7.173, "beta": 117.59}, "sites": [["Mn", "4i", 0.2598, 0, 0.3059], ["Hf", "2a", 0, 0, 0], ["Te", "4i", 0.1124, 0, 0.4475], ["Te", "4i", 0.3654, 0, 0.0301]], "relaxed_in": "r²SCAN+rVV10", "starting_structure": "a calculated one from the Alexandria database"}, "ground_state": {"method": "r²SCAN+rVV10", "program": "dft", "energy_above_hull_meV_per_atom": 57, "magnetic_order": "antiferromagnetic"}, "notes_on_the_results": {"notes": ["By Löwdin's projections, Mn's d orbitals hold 5.43 electrons, and dxy + dx²−y² − (dxz + dyz)/2 − dz² is −0.04, with z along the axis of Vzz. These counts move charge from anions to cations, so they compare only between sites with like neighbours, and to about 0.03 electron. A positive imbalance makes Vzz more positive, but uneven p orbitals, which aren't counted, often outweigh it.", "Where the asymmetry is near 1, Vzz's sign and axis say little.", "The remaining notes are on the crystal's structure and ground state.", "Calculated moments can open a gap as narrow as this crystal's in one that is really a metal, as r²SCAN's do in TaSe₂, though a real gap may also be wider."]}, "run_times": {"this_property": ["r²SCAN+rVV10 single point with electric field gradients (7 atoms, 243 k-points, spin-polarised): 34 s on 16 vCPUs (AMD EPYC).", "r²SCAN+rVV10 single point (7 atoms, 243 k-points, spin-polarised): 37 s on 16 vCPUs (AMD EPYC).", "Together these used 19 vCPU-minutes."]}}